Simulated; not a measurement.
{"formula": "Cu2ZnSnS4", "space_group": "Pmn2_1", "property": "point defect", "of": {"defect": "Sn on Zn's site"}, "method": {"name": "HSE06 supercell at one k-point, with the atoms held where r²SCAN left them after a search in PBEsol, and corrected for its size", "program": "VASP 6.6.1, with our DFT code for the band gap and the permittivities, and pydefect 0.10.1 for the correction", "known_error": "This sort of defect wasn't checked systematically, but donors' levels deeper than 0.1 eV were 0.3 eV from measured ones on average, and anion vacancies' 0.5 eV."}, "notes": ["Charges from +2 to 0 were calculated, in a supercell of 64 atoms whose images lie 11.9 Å apart. There, at one mean-value k-point, away from Γ, VASP relaxed nine defect structures with PBEsol, and then, with r²SCAN, the best at each charge that the defect held. A relaxation stops, often at its first step in the second functional, once it is predicted to gain under 4 meV more in the first or 8 meV in the second, and that gain is counted. One that runs out of steps may have up to 50 meV left. The size correction (after Kumagai and Oba) uses a static permittivity of 9.9 to 11.2 by axis, from our DFT code's perturbation theory with r²SCAN. That functional gives this crystal a direct gap of only 0.39 eV, so the permittivity is a rough one, from a coarse k-mesh that avoids the points of high symmetry.", "VASP then ran HSE06 on three of the defect's structures and on the perfect cell, with the atoms held. Those are the states that were stable in r²SCAN or might become so, and the hybrid hasn't tested any other charge. The valence-band top is the perfect cell's highest level, moved by r²SCAN's step from its k-point to the true top, and the gap of 1.2 eV is HSE06's by our DFT code. These values leave out spin–orbit coupling, which hardly changes the ground state's gap.", "Only the nearest neighbours are listed, so longer bonds may be left out.", "The remaining notes are on the crystal's structure and ground state.", "A real form can lie above another if it is made at high pressure or temperature. DFT can also misrank two forms, as r²SCAN puts rutile above anatase, and hcp Co above bcc.", "r²SCAN puts Cu's and Ag's filled d levels too high, so such a compound's gap is typically 0.6 to 1.1 eV too narrow, and can close."], "caution": "Some of these results are doubtful; see the notes after them.", "values": {"host_band_gap_eV": 1.22, "stable_charges": [2, 1, 0], "further_charges_may_be_stable": true, "transition_levels": [{"charges": "+2/+1", "above_valence_band_eV": 0.47, "below_conduction_band_eV": 0.75}, {"charges": "+1/0", "above_valence_band_eV": 0.57, "below_conduction_band_eV": 0.65}]}, "structure": {"cell": {"a": 7.607, "b": 6.615, "c": 6.304}, "sites": [["Cu", "4b", 0.2508, 0.1683, 0], ["Zn", "2a", 0, 0.3341, 0.4953], ["Sn", "2a", 0, 0.664, 0.9957], ["S", "2a", 0, 0.3177, 0.867], ["S", "2a", 0, 0.671, 0.383], ["S", "4b", 0.2432, 0.1554, 0.3628]], "relaxed_in": "r²SCAN", "starting_structure": "a calculated one from the Materials Project"}, "ground_state": {"method": "r²SCAN", "program": "our DFT code", "energy_above_hull_meV_per_atom": 10, "magnetic_order": "none"}, "notes_on_the_results": {"notes": ["As the Fermi level rises through the gap, the defect's charge goes from +2 to +1, then 0. (+2/+1) lies 0.47 eV above the valence-band top and 0.75 eV below the conduction-band bottom. (+1/0) lies 0.57 eV above the valence-band top and 0.65 eV below the conduction-band bottom. No negative state was found to be stable in the gap.", "Counting from the valence-band top, the study from r²SCAN's energies, in the same gap, has (+2/+1) at 0.48 eV; (+1/0) at 0.69 eV.", "At a charge of +2, it has 4 S at 2.45 Å, where Zn had 4 S at 2.35 Å. At a charge of +1, with one unpaired electron and 81% of the atoms' spin on one Sn and four S, it has 4 S at 2.60 Å, where Zn had 4 S at 2.35 Å. At a charge of 0, it has 4 S at 2.70 to 2.77 Å, where Zn had 4 S at 2.35 Å.", "No run was made at a negative charge, since the search stops where PBEsol shows no level of the defect's own for more electrons, so such a state isn't ruled out. Not every starting structure settled in the search for a distortion that traps an electron at a charge of +2, so a lower state at a charge of +1 may have been missed.", "The charge +1 is stable by only 0.05 eV, which is within this method's error, so it may not be stable at all.", "The remaining notes are on the crystal's structure and ground state.", "Another structure of this formula, a measured one (COD 4328658) in space group I-4, lies 8 meV per atom below the crystal."]}, "run_times": {"this_property": ["Our DFT code, r²SCAN single point (16 atoms, 36 k-points): 27 s on 4 vCPUs (Intel Xeon).", "Our DFT code, HSE06 single point (16 atoms, 54 k-points): 2.9 min on 16 vCPUs (AMD EPYC).", "Our DFT code, r²SCAN single point with band energies (16 atoms, 64 k-points, bands at 4 k-points): 48 s on 4 vCPUs (Intel Xeon).", "Our DFT code, r²SCAN DFPT permittivity and Born charges with their ground state (16 atoms, 36 k-points): 5.3 min on 16 vCPUs (AMD EPYC).", "Our DFT code, r²SCAN DFPT Γ-point phonons with their ground state (16 atoms, 36 k-points): 75 min on 16 vCPUs (AMD EPYC).", "pydefect, finite-size charge corrections, 8 runs: 2 to 3 s each on 4 vCPUs (AMD EPYC), summing to 20 s.", "Its runs, timed or not, include those on the perfect crystal, and the semilocal search for the defect's structures."]}}